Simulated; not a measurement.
{"formula": "Y5Mg4Ga", "space_group": "P4/mmm", "property": "relaxed structure and formation energy", "method": {"name": "r²SCAN", "program": "dft", "known_error": "On alloys and other crystals with few anions or none in our tests, it missed measured formation enthalpies by 0.05 eV per atom and volumes by 1.5% on average. Its competing phases and elements may have used any of our builds. Put on one zero, their energies agreed within 0.13 meV per atom in nine of ten, but about one magnetic run in fifty ended in another state."}, "notes": ["A learned potential took the relaxation's first steps, and DFT finished it. No distortion of lower symmetry was looked for, except any that an order of spins or orbitals brings, so the crystal may be unstable against one.", "The hull is built from a list of measured and predicted phases of these elements, in the same method. Most of those were relaxed by a learned potential and then loosely by DFT, which in a few left the potential's cell as it was.", "In our tests the cohesive energies of 22 transition metals missed by 0.4 eV per atom on average, and a compound carries its elements' errors in proportion.", "The states at the Fermi level are averaged over about 0.1 eV.", "A label such as Y1 counts that element's sites, in the structure's order.", "The formation energy is relative to hcp Y (ferromagnetic in r²SCAN, unlike the real metal; the moments lower that metal by about 40 meV per Y atom), hcp Mg and α-Ga.", "Our list of phases has no other structure of this formula, so none was compared."], "caution": "Some of these results are doubtful; see the notes after them.", "structure": {"cell": {"a": 3.73, "c": 19.11}, "sites": [["Y", "1a", 0, 0, 0], ["Y", "2g", 0, 0, 0.2067], ["Y", "2g", 0, 0, 0.4114], ["Mg", "2h", 0.5, 0.5, 0.1035], ["Mg", "2h", 0.5, 0.5, 0.3074], ["Ga", "1d", 0.5, 0.5, 0.5]], "relaxed_in": "r²SCAN", "before_relaxation": {"source": "a calculated one from the Alexandria database", "space_group": "P4/mmm", "cell": {"a": 3.732, "c": 19.007}, "sites": [["Y", "1a", 0, 0, 0], ["Y", "2g", 0, 0, 0.2053], ["Y", "2g", 0, 0, 0.4101], ["Mg", "2h", 0.5, 0.5, 0.1028], ["Mg", "2h", 0.5, 0.5, 0.3061], ["Ga", "1d", 0.5, 0.5, 0.5]]}}, "values": {"formation_energy_eV_per_atom": -0.225, "energy_above_hull_meV_per_atom": 24, "cohesive_energy_eV_per_atom": 3.25, "band_gap_eV": 0.0, "states_at_fermi_level_per_eV_per_atom": 0.72, "unenhanced_sommerfeld_coefficient_mJ_per_K2_per_mol_of_atoms": 1.7, "density_g_per_cm3": 3.82, "volume_Å3_per_atom": 26.59, "magnetic_order": "ferromagnetic", "kind_of_order_is_decided_in_this_method": false, "net_moment_μB_per_formula_unit": 0.88, "dimensions_of_bonding": 3, "is_polar": false, "nearest_neighbours_Å": {"Y–Ga": 3.13, "Y–Mg": 3.27}, "neighbours": {"Y1": "8 Mg at 3.30 Å and 4 Y at 3.73 Å", "Y2": "8 Mg (4 at 3.27 and 4 at 3.29 Å) and 4 Y at 3.73 Å", "Y3": "4 Ga at 3.13 Å, 4 Mg at 3.30 Å and 5 Y (1 at 3.38 and 4 at 3.73 Å)", "Mg1": "8 Y (4 at 3.29 and 4 at 3.30 Å)", "Mg2": "8 Y (4 at 3.27 and 4 at 3.30 Å)", "Ga": "8 Y at 3.13 Å [cube]"}, "shortest_distances_of_other_pairs_Å": {"Mg–Ga": 3.68, "Mg–Mg": 3.73, "Ga–Ga": 3.73}, "lowest_mixture_of_other_formulas": [{"formula": "YMg", "space_group": "Pm-3m", "share_of_atoms": 0.733, "formation_energy_eV_per_atom": -0.112, "structure_is_from": "the Materials Project"}, {"formula": "Y3Ga2", "space_group": "I4/mcm", "share_of_atoms": 0.167, "formation_energy_eV_per_atom": -0.653, "structure_is_from": "the Materials Project"}, {"formula": "YMgGa", "space_group": "P-62m", "share_of_atoms": 0.1, "formation_energy_eV_per_atom": -0.58, "structure_is_from": "the Materials Project"}], "energy_above_that_mixture_meV_per_atom": 24}, "notes_on_the_results": {"notes": ["The relaxed crystal is itself among the listed phases, one from Alexandria.", "The magnetic order is undecided, since a rougher run with opposed spins, which are slight within the atomic spheres, ended near or below parallel spins and wasn't followed up. DFT often gives a metal weak moments that the real one lacks, so this one's may not be real."]}, "run_times": {"relaxation_and_ground_state": ["The learned potential PET-MAD, first guess at the structure, which DFT may not use (10 atoms): 8 s on 4 vCPUs (AMD EPYC).", "r²SCAN single point, 9 runs (10 atoms): from 8 s (128 k-points, light settings) to 25 s (128 k-points, spin-polarised, light settings) on 4 vCPUs (AMD EPYC), summing to 2.7 min.", "r²SCAN single point, 5 runs (spin-polarised): from 16 s (10 atoms, 507 k-points) to 32 s (20 atoms, 64 k-points, light settings) on 16 vCPUs (AMD EPYC), summing to 1.9 min.", "r²SCAN relaxation, 3 runs (10 atoms): from 10 s (144 k-points, 5 steps) to 14 s (144 k-points, spin-polarised, 4 steps) on 16 vCPUs (AMD EPYC), summing to 37 s.", "r²SCAN single point with band energies (10 atoms, 507 k-points, bands at 100 k-points, spin-polarised): 21 s on 16 vCPUs (AMD EPYC).", "Together these used 57 vCPU-minutes."]}}